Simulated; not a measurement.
{"formula": "Sr4PdTi3O12", "space_group": "P-1", "property": "lattice thermal conductivity", "of": {"temperature_K": 600}, "method": {"name": "the phonons' Boltzmann equation by relaxation times, with three-phonon and isotope scattering, and wave-like tunnelling between branches, on forces from r²SCAN", "program": "The DFT code and phono3py 4.13, with our own scripts for the force constants", "known_error": "In our tests near 300 K, some in PBEsol, crystals that were too anharmonic for this method or had imaginary modes came out at 0.3 to 4 times the measured value."}, "notes": ["The crystal is taken as perfectly ordered, and any mixing of its elements on one kind of site, as in a solid solution, would usually lower the conductivity, and greatly if their masses differ widely.", "An element's sites are numbered in the order in which the structure lists them.", "Wavevectors q are in the reciprocal axes of the conventional cell.", "The remaining notes are on the crystal's structure and ground state.", "In our tests on compounds of Rh, Ir, Pd, Pt or Au with oxygen or a halogen, the gap in r²SCAN was typically 30 to 50% narrower than HSE06's, which may itself be too wide."], "caution": "Some of these results are doubtful; see the notes after them.", "values": {"conductivity_W_per_m_K": null}, "structure": {"cell": {"a": 5.515, "b": 5.515, "c": 7.85, "alpha": 90, "beta": 90.06, "gamma": 90}, "sites": [["Sr", "2i", 0.0004, 0.4999, 0.7481], ["Sr", "2i", 0.4995, 0.9997, 0.2519], ["Pd", "1a", 0, 0, 0], ["Ti", "1b", 0, 0, 0.5], ["Ti", "1e", 0.5, 0.5, 0], ["Ti", "1h", 0.5, 0.5, 0.5], ["O", "2i", -0.0001, 0.9955, 0.2528], ["O", "2i", 0.2205, 0.2853, 0.002], ["O", "2i", 0.2339, 0.7337, 0.5018], ["O", "2i", 0.2663, 0.2339, 0.4982], ["O", "2i", 0.2853, 0.7795, 0.9979], ["O", "2i", 0.5, 0.4963, 0.7497]], "relaxed_in": "r²SCAN", "starting_structure": "a guess, made by putting other elements into another crystal's structure, and relaxing or resizing it with learned potentials"}, "ground_state": {"method": "r²SCAN", "program": "dft", "energy_above_hull_meV_per_atom": 0, "magnetic_order": "none"}, "notes_on_the_results": {"notes": ["The conductivity isn't settled, since the fitted force constants give imaginary phonons, among them a long sound wave of 4i cm⁻¹ at q = (1/9, −1/9, 0) (in the Brillouin zone of P-1), with 58% of its kinetic energy on O (17% on O1 and 16% on O2), 28% on Sr (16% on Sr1 and 12% on Sr2) and 10% on Ti, which may be the fit's error or a real instability.", "With the imaginary modes simply left out, phono3py gives 2.7 W/(m K) at 600 K, as a mean over directions, with principal values from 2.6 to 2.7. That is by relaxation times and tunnelling, and without four-phonon scattering. It may be far off, and counts as no value. In our test in DFT, five real crystals with modes of up to 110i cm⁻¹ came out at 0.3 to 1.9 times their measured conductivities.", "A separate calculation of its harmonic spectrum, by frozen waves, found no imaginary mode at its own wavevectors.", "The remaining notes are on the crystal's structure and ground state.", "The crystal's structure is within 0.1 Å of space group P4/m."]}, "run_times": {"this_property": ["Drawing of randomly displaced supercells: 3 s on 4 vCPUs (AMD EPYC).", "r²SCAN single point, 146 runs: from 9 s (60 atoms, 12 k-points) to 78 s (100 atoms, 12 k-points) on 16 vCPUs, summing to 74 min.", "r²SCAN DFPT permittivity and Born charges with their ground state (20 atoms, 96 k-points, further k-points of its own for the field's response): 7.7 min on 16 vCPUs (Intel Xeon).", "phono3py, harmonic phonons, after a fit of force constants to given forces (20 atoms, 405 q-points): 9.2 min on 16 vCPUs (AMD EPYC).", "phono3py, phonon Boltzmann transport by relaxation times with three-phonon scattering, after a fit of force constants to given forces (20 atoms, 405 q-points): 15 min on 16 vCPUs (AMD EPYC).", "Together these used 28 vCPU-hours."]}}